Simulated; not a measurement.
{"formula": "Ca5Zn2Bi5", "space_group": "C2/m", "property": "optical response and colour of a metal", "method": {"name": "r²SCAN+rVV10", "program": "dft", "known_error": "In our tests on 21 metals, its reflectance near 633 nm missed the measured one by 4 percentage points in the median, but by 19 to 28 in copper, TiN and AuAl₂, and in an earlier test by 38 in VN."}, "notes": ["The spectrum is that of independent particles, without local fields or spin–orbit coupling. The free electrons' damping isn't calculated, but taken as 0.1 eV. The transitions between bands are smeared by 0.1 eV, and their lifetimes, which would smooth peaks and dips, are left out.", "A reflectance is a flat surface's at normal incidence, and the colour is that of its mirror reflection in daylight. They and ε are means over polarisations. The film is free-standing and has that mean ε, and the sunlight is AM1.5G. The sphere is far smaller than the wavelength, and a value for a range is a mean over photon energy.", "The lowest plasmon is taken as the first energy at which ε₁ rises through zero with an ε₂ under 2, or under 5 if that zero is sharp. The strongest peak of energy loss can lie far higher. Over 8 eV ε₁ often grazes zero, so the plasmon can be many eV wide, and another zero could have counted. Its energy hasn't been tested against measurement."], "values": {"unscreened_plasma_energy_of_free_electrons_eV": 2.32, "least_unscreened_plasma_energy_over_polarisations_eV": 1.55, "polarisation_of_plasmon_and_onset": "in the direction in which the crystal conducts best", "lowest_plasmon_eV": 11.94, "interband_onset_eV": null, "reflectance_percent": {"450 nm": 51, "550 nm": 49, "633 nm": 48, "650 nm": 48}, "permittivity_at_633_nm": {"ε1": 9.9, "ε2": 19}, "interband_ε2": {"0.5 eV": 21, "0.75 eV": 16, "1 eV": 15, "1.25 eV": 15, "1.5 eV": 14, "2 eV": 19, "3 eV": 16, "5 eV": 6.8}, "colour_CIELAB": {"L*": 75, "a*": 0, "b*": -2, "C*": 2}, "sunlight_absorbed_by_an_opaque_piece_percent": 53, "daylight_through_a_10_nm_film_percent": 24, "width_of_hyperbolic_range_eV": 0.0, "absorption_of_a_small_sphere_in_water_um2_per_um3": {"400 to 700 nm": 12, "700 to 1350 nm": 4.4}, "mean_interband_ε2_from_800_to_2500_nm": 16}, "structure": {"cell": {"a": 16.535, "b": 4.53, "c": 11.783, "beta": 128.05}, "sites": [["Ca", "2a", 0, 0, 0], ["Ca", "4i", 0.0976, 0, 0.4036], ["Ca", "4i", 0.1848, 0, 0.8166], ["Zn", "4i", 0.3693, 0, 0.8086], ["Bi", "2d", 0, 0.5, 0.5], ["Bi", "4i", 0.2525, 0, 0.3269], ["Bi", "4i", 0.4272, 0, 0.1188]], "relaxed_in": "r²SCAN+rVV10", "starting_structure": "a calculated one from the Alexandria database"}, "ground_state": {"method": "r²SCAN+rVV10", "program": "dft", "energy_above_hull_meV_per_atom": 119, "magnetic_order": "none"}, "notes_on_the_results": {"notes": ["The free electrons' plasma energy is 2.32 eV (2.9 along a, 2.4 perpendicular to the ab plane and 1.6 along b). The plasmon is given for light polarised in the direction in which the crystal conducts best. That polarisation's ε₁ first rises through zero at 0.75 eV, but with an ε₂ of 21 that is too damped to count as a plasmon. The lowest zero that is sharp, or has little loss, is the plasmon at 11.94 eV.", "Up to 8 eV, the mean ε₂ of the transitions between bands has a local peak of 19 at 2.4 eV. For light polarised in the direction in which the crystal conducts best, the ε₂ of the transitions between bands is already over 1 at 0.3 eV, the lowest energy that is looked at, so no onset is given. A clear window, in which it stays under 1 just above the plasmon, is looked for only where the plasmon lies under 5 eV.", "At 633 nm, by axis, ε is 0.96 + 18i at 9° from c, 14 + 30i nearly perpendicular to the bc plane and 15 + 8.7i along b. Depending on the polarisation, the reflectance runs from 39 to 56%, a contrast of 17 points.", "The absorption of a small sphere of it in water has no strong, clear peak between 0.5 and 5 eV, but rises to 74 μm² per μm³ by 5 eV. The sphere's plasmon needs ε₁ near −3.5 and a small ε₂.", "From 2.01 eV to 3.27 eV, ε₁ is negative for one polarisation and positive for another, and that is the widest of several such stretches. But to count as hyperbolic it has to be larger in size than ε₂ in both, and no such range is 0.05 eV wide. Within that stretch it comes nearest at 2.72 eV, where ε is −7.9 + 17i nearly perpendicular to the bc plane and 11 + 20i along b."]}, "run_times": {"this_property": ["r²SCAN+rVV10 single point with independent-particle optics (12 atoms, 200 k-points, 100-point k-mesh for the optics, 195 bands, k·p interpolation between the k-points): 97 s on 16 vCPUs (Intel Xeon)."]}}